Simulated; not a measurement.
{"formula": "Sm2O3", "space_group": "Ia-3", "property": "orbital make-up of the electronic states", "method": {"name": "r²SCAN, with Löwdin's projections of the states", "program": "our DFT code", "known_error": "In our tests on 61 crystals, our DFT code and VASP agreed within 0.05 eV on a centre and 1 point on a share nine times in ten, but another choice of orbitals often changes a share by 10 to 60% of itself, and typically moves a centre by 0.1 eV, or by 0.3 for an early metal's d and 0.7 for a metal's p."}, "notes": ["Our DFT code projects the states on free atoms' orbitals, made orthogonal by Löwdin's method, and our own script averages over energy, so counts and shares are approximate.", "A shell's centre is the mean energy of the middle 80% of its filled states, over all its element's atoms, and its marks are the means around their 10% and 90% points. Its count includes its share of the bonds, so a formally empty shell has one too.", "What a shell has below the lowest energy that is counted, as in the 2s bands of N, O and F, is left out, so its count can be short.", "Energies are from the valence-band top, and states are counted down to −12 eV. A shell may have gaps between its marks, so its centre is a mean and needn't be a level. Weight in a distant band can pull a mark far out, and the centre too.", "The shares of the highest filled and the lowest empty state are means over any states that are degenerate with them. Those within 0.3 eV can differ, since a flatter band nearby can outweigh that state.", "The d shell of Sm is wide enough to take in part of the neighbours' states, so its weight in the filled states can be too high.", "The remaining notes are on the crystal's structure and ground state.", "Sm is calculated as trivalent, with its 4f electrons held in the core, so their moment and levels are left out. Its PAW file is pslibrary's, regenerated with an added f projector that was set by agreement with VASP.", "Sm's empty 4f level may really lie below the conduction band, and narrow the gap.", "The gap in r²SCAN is usually too narrow, unless a real 4f level lies inside it."], "caution": "Some of these results are doubtful; see the notes after them.", "structure": {"cell": {"a": 10.933}, "sites": [["Sm", "8a", 0, 0, 0], ["Sm", "24d", 0.2814, 0, 0.25], ["O", "48e", 0.0998, 0.1408, 0.6289]], "relaxed_in": "r²SCAN", "starting_structure": "a calculated one from the Materials Project"}, "values": {"filled_shells": {"Sm 5d": {"electrons_per_atom": 1.2, "centre_eV": -1.78, "lower_mark_eV": -2.5, "upper_mark_eV": -0.7}, "O 2p": {"electrons_per_atom": 4.9, "centre_eV": -1.22, "lower_mark_eV": -2.3, "upper_mark_eV": -0.2}}, "shares_within_0.3_eV_of_the_valence_band_top_percent": {"O 2p": 94, "Sm 5d": 3, "the rest": 3}, "shares_within_0.3_eV_of_the_conduction_band_bottom_percent": {"Sm 5d": 25, "O 2p": 9, "the rest": 66}, "shares_of_the_highest_filled_state_percent": {"O 2p": 96, "Sm 5d": 1, "the rest": 3}, "shares_of_the_lowest_empty_state_percent": {"Sm 5d": 20, "O 2p": 7, "the rest": 73}}, "ground_state": {"method": "r²SCAN", "program": "our DFT code", "energy_above_hull_meV_per_atom": 0, "magnetic_order_without_4f_moments": "none"}, "notes_on_the_results": {"notes": ["The rest of the states lies in shells that aren't named, such as most elements' outer s, or in no orbital, as between the atoms. At the conduction-band bottom it is so large that the named shells are a poor description. Most metals' empty p shells aren't projected on, so their neighbours' counts and shares take in part of that weight."]}, "run_times": {"this_property": ["Our DFT code, r²SCAN single point with density of states (40 atoms, 4×4×4 k-mesh, 7×7×7 k-mesh for the density of states): 49 s on 16 vCPUs (AMD EPYC)."]}}